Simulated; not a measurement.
{"formula": "Y2Mo2O7", "space_group": "I4_1/a", "property": "lattice thermal conductivity", "of": {"temperature_K": 300}, "method": {"name": "the phonons' Boltzmann equation with three-phonon, four-phonon and isotope scattering but none by spins, and wave-like tunnelling between branches, on forces from r²SCAN+U", "program": "The DFT code, phono3py 4.13 and FourPhonon 1.3, with our own scripts for the force constants", "known_error": "Our test against measurement left out runs that failed such a check."}, "notes": ["The forces are those of the ferromagnetic state that was calculated, at 0 K. Heat that the spins carry is left out, and so is their scattering of phonons. That scattering would lower the lattice's part, above all where the spins are disordered. In our test at 300 K, MnF₂, MnO and MnTe, and NiO and Fe₂O₃ with a U, came out at 0.7 to 1.4 times their measured conductivities, but Cr₂O₃ at 3.4 times.", "Wavevectors q are in the reciprocal axes of the conventional cell.", "The remaining notes are on the crystal's structure and ground state.", "The gap in r²SCAN+U may be too narrow, but a U on Mo or W can also open a gap in a crystal that is really a metal.", "r²SCAN+U can choose the wrong magnetic order, or give one to a crystal that really has none.", "With a U, an order of the d orbitals can distort a crystal far more than it really does."], "caution": "Some of these results are doubtful; see the notes after them.", "values": {"conductivity_W_per_m_K": null}, "structure": {"origin_choice": 2, "cell": {"a": 7.288, "c": 10.278}, "sites": [["Y", "8c", 0, 0, 0], ["Mo", "8d", 0, 0, 0.5], ["O", "4a", 0, 0.25, 0.125], ["O", "8e", 0, 0.25, 0.413], ["O", "16f", 0.2102, 0.0337, 0.6334]], "relaxed_in": "r²SCAN+U (U = 2.7 eV on Mo)", "starting_structure": "a measured one from the Crystallography Open Database"}, "ground_state": {"method": "r²SCAN+U", "program": "dft", "energy_above_hull_meV_per_atom": 0, "magnetic_order": "ferromagnetic"}, "notes_on_the_results": {"notes": ["The conductivity isn't settled, since the fitted force constants miss the cubic forces by 26.7%, where the limit is 25%. That is a failure of the fit, which in a magnet or a metal can come of the electrons changing their state as the atoms move.", "The solution itself came to 1.74 W/(m K), as a mean over directions. That and the figures below may be far off, and count as no values. The force constants were fitted to the forces in 64 randomly displaced supercells, with Born charges found by perturbation theory with PBEsol+U, on the crystal as relaxed in that.", "By direction, the solution came to 1.84 W/(m K) in the plane of a and b, and 1.54 along c.", "The heat capacity is 2.62 MJ/(m³ K). In displacements as large as classical thermal motion's, the cubic forces are 14% of the harmonic ones. The strongest bonds set that figure, which says little of a loosely held atom. Over all the modes, most of which carry little heat, the phonons' widths are on average 8.0% of their frequencies. Four-phonon collisions make 20% of the scattering of those that carry the heat.", "Half of the heat is carried by phonons below 53 cm⁻¹, and nine tenths below 298, in a spectrum that reaches 738. Half is carried by free paths of over 10.0 nm, in modes that hold 0.35% of the heat capacity. Half is carried by phonons that are faster than 3.5 km/s, and half by those that live longer than 2.1 ps. These medians follow whichever modes still carry the heat, so more scattering can raise them.", "By frequency, in steps of 50 cm⁻¹ from zero, the shares of the heat are 48, 18, 13, 4, 4, 3, 2, 3 and 2%, with 3% above 450. By branch, counted from the lowest at each wavevector, the first 6 carry 17, 37, 5, 1, 1 and 8%, and the other 60 together 30%.", "These are the 8 modes with the largest shares of the heat on this mesh of 250 wavevectors, each with its number of equivalent wavevectors, its frequency, speed and lifetime, and their joint share: branch 2 at q = (1/5, 0, 0), ×4, 36 cm⁻¹, 3.8 km/s, 27 ps, 18.3%; branch 2 at q = (1/5, 0, 1/5), ×8, 44 cm⁻¹, 3.6 km/s, 8.7 ps, 8.3%; branch 1 at q = (1/5, 0, 0), ×4, 34 cm⁻¹, 3.6 km/s, 7.4 ps, 4.7%; branch 1 at q = (1/5, 0, 1/5), ×8, 43 cm⁻¹, 3.5 km/s, 4.2 ps, 3.8%; branch 2 at q = (0, 0, 1/5), ×2, 26 cm⁻¹, 3.9 km/s, 16 ps, 3.5%; branch 1 at q = (0, 0, 1/5), ×2, 26 cm⁻¹, 3.9 km/s, 16 ps, 3.5%; branch 3 at q = (1/5, 0, 0), ×4, 66 cm⁻¹, 6.7 km/s, 1.5 ps, 3.1%; branch 6 at q = (1/5, 1/5, 0), ×4, 94 cm⁻¹, 6.5 km/s, 1.9 ps, 3.0%. The modes nearest Γ also stand for the longer waves that the mesh misses, so their shares, and those of the lowest frequencies, depend on the mesh. The four-phonon rates are sampled at random, so the lifetime and share of a mode that is scattered mostly that way can be far off.", "It would be 26% higher without four-phonon scattering, the same with one isotope of each element, and the same by relaxation times. Tunnelling between modes gives 40% of it, or 0.69 W/(m K), which is left out of the shares of the heat above. Tunnelling isn't calculated again for any figure in grains, with one isotope or without four-phonon scattering. Our own correction for the longest sound waves, which phono3py's mesh samples poorly, gives 13% of the conductivity. In grains of 100 nm, whose walls scatter every phonon, it is 1.52 W/(m K), or 87% as much.", "At 300 K its phonons are strongly damped. Heat then also shifts their frequencies, which is left out, and can change the value by a third or more.", "A separate calculation of its harmonic spectrum, by frozen waves, found no imaginary mode at its own wavevectors.", "The remaining notes are on the crystal's structure and ground state.", "The crystal's relaxation began in space group Fd-3m with 22 atoms in the primitive cell, and didn't keep that symmetry.", "The gap depends on the magnetic order: on the k-points of the final runs in r²SCAN+U, an order with opposed spins at +9.6 meV per Mo has a gap about 0.3 eV wider than the given order's."]}, "run_times": {"this_property": ["Drawing of randomly displaced supercells: 2 s on 4 vCPUs (AMD EPYC).", "r²SCAN+U single point, 61 runs (spin-polarised): from 87 s (66 atoms, 9 k-points) to 40 min (110 atoms, 16 k-points) on 16 vCPUs, summing to 7.4 h.", "r²SCAN+U single point, 7 runs (spin-polarised): from 20 min (110 atoms, 6 k-points) to 77 min (110 atoms, 2×2×2 k-mesh) on 32 vCPUs, summing to 3.7 h.", "r²SCAN+U single point, with its SCF unconverged, 6 runs (spin-polarised): from 12 min (88 atoms, 2×2×2 k-mesh) to 43 min (66 atoms, 32 k-points) on 16 vCPUs, summing to 2.3 h.", "PBEsol+U single point, 4 runs (22 atoms, spin-polarised): from 17 s (3×3×3 k-mesh, light settings) to 48 s (4×4×4 k-mesh) on 4 vCPUs (Intel Xeon), summing to 2.1 min.", "PBEsol+U single point (22 atoms, 6×6×6 k-mesh, spin-polarised): 24 s on 16 vCPUs (Intel Xeon).", "PBEsol+U search for the lowest filling of the orbitals, 2 runs (22 atoms, 2×2×2 k-mesh, spin-polarised, light settings): 9 to 81 s each on 4 vCPUs (Intel Xeon).", "PBEsol+U relaxation, 3 runs (22 atoms, spin-polarised): from 12 s (4×4×4 k-mesh, 2 steps) to 84 s (4×4×4 k-mesh, 9 steps) on 16 vCPUs, summing to 2.3 min.", "PBEsol+U single point with band energies, 3 runs (22 atoms, 5×5×5 k-mesh, spin-polarised): from 14 s (bands at 83 k-points) to 18 s (bands at 17 k-points) on 16 vCPUs, summing to 48 s.", "PBEsol+U DFPT permittivity and Born charges with their ground state (22 atoms, 108 k-points, 192-point k-mesh for the field's response in a reduced basis, spin-polarised): 9.4 min on 16 vCPUs (Intel Xeon).", "phono3py and FourPhonon, phonon Boltzmann transport with three-phonon scattering and randomly sampled four-phonon processes, after a fit of force constants to given forces (22 atoms, 250 three-phonon q-points): 4.6 min on 16 vCPUs (AMD EPYC).", "Together these used 278 vCPU-hours."]}}